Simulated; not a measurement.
{"formula": "InP", "space_group": "F-43m", "property": "sound speeds, the Debye temperature, and rough estimates of the thermal conductivity", "method": {"name": "Christoffel's equation for sound, starting from the crystal as relaxed in BEEF-vdW", "program": "VASP 6.6.1", "run_in": "BEEF-vdW", "by_quantity": ["Debye temperature, longitudinal speed of sound, transverse speed of sound: BEEF-vdW, from the elastic constants"], "in_general": "The elastic constants, from strained cells in the ground state's own method, give the speeds and the Debye temperature. Cahill's model gives the conductivity of a glass, and Slack's formula a rough one for the crystal, with no scattering calculated and the anharmonicity guessed from Poisson's ratio. In our test on 51 measured crystals, with r²SCAN's elastic constants, Slack's was typically off by a factor of 2.6, either way. The ground state's own program gives the stresses. Our own scripts fit the elastic constants to them, and apply the published formulas."}, "values": {"longitudinal_sound_speed_of_a_polycrystal_in_km/s": 4.66, "shear_sound_speed_of_a_polycrystal_in_km/s": 2.59, "Debye_mean_of_the_sound_speeds_in_km/s": 2.86, "highest_sound_speed_in_any_direction_in_km/s": 4.96, "lowest_sound_speed_in_any_direction_in_km/s": 2.11, "acoustic_impedance_of_a_polycrystal_in_MRayl": 21.1, "Debye_temperature_from_the_elastic_constants_in_K": 285, "least_lattice_thermal_conductivity_at_300_K_by_Cahill's_model_in_W/(m_K)": 0.58, "lattice_thermal_conductivity_at_300_K_by_Slack's_formula_in_W/(m_K)": 12.7}, "structure": {"cell": {"a": 5.981}, "sites": [["In", "4a", 0, 0, 0], ["P", "4c", 0.25, 0.25, 0.25]], "relaxed_in": "BEEF-vdW", "starting_structure": "a measured one from the Crystallography Open Database"}, "notes_on_the_results": {"notes": ["Sound, from the elastic constants by VASP's BEEF-vdW: in a polycrystal 4.66 km/s lengthwise and 2.59 in shear, from a bulk modulus of 57.5 GPa, a shear modulus of 30.5 GPa and a density of 4.53 g/cm³. Its acoustic impedance is 21.1 MRayl.", "The three waves' speeds in km/s are 4.32, 2.98 and 2.98 along a. Over all directions they range from 2.11 to 4.96.", "Debye temperature: 285 K, from a mean speed of 2.86 km/s, which is over the single crystal's directions and weights the slowest waves most.", "Cahill's model gives 0.58 W/(m K) at 300 K for the conductivity that its lattice would have as a glass, which is roughly the least that it could have.", "Slack's formula gives 13 W/(m K) at 300 K, for 2 atoms in the primitive cell and a Grüneisen parameter of 1.63, which is only guessed from Poisson's ratio, 0.27. No scattering of phonons was calculated."]}, "run_times": {"this_calculation": ["The learned potential PET-OMat, finite-difference Hessian to precondition DFT's relaxation, 2 runs (2 atoms): 10 to 11 s each on 4 vCPUs (AMD EPYC).", "VASP, BEEF-vdW relaxation in a fixed cell for the elastic constants, 2 runs (2 atoms, 19×19×19 k-mesh, 2 steps): 3.7 to 3.9 min each on 16 vCPUs (AMD EPYC).", "Together these used 2.0 vCPU-hours."]}}